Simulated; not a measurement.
{"material": "amorphous Ge₃₃Sb₂₄Se₂₄S₁₉", "family": "selector and phase-change alloys", "design": {"base": "Ge", "second": "Sb", "second_percent": 24, "third": "S", "third_percent": 19, "fourth": "Se", "fourth_percent": 24}, "nominal_atomic_percent": {"Ge": 33.0, "S": 19.0, "Sb": 24.0, "Se": 24.0}, "method": "One cell of this glass, which learned potentials quenched from the melt and DFT then relaxed. One cell's values scatter about the glass's. The melts were cooled under a load, which was chosen to bring six trial glasses near their measured densities. So fast a quench leaves more disorder than a real glass has, and the composition may really crystallise or unmix. VASP then calculated the cells in r²SCAN+rVV10 at one k-point, without spin. A cell counts as relaxed if no force is over 0.15 eV/Å. A learned potential proposes how the ions follow a strain or a field, and directions in which it slides are pinned. That can leave one cell's modulus a fifth too high. The moduli are Voigt's averages, an upper bound. Neighbours are counted within 0.4 Å of the sum of their covalent radii but not across four-membered rings, and their means are over the atoms. The mean bond length averages each kind of bond's median. The formation energy is from the elements' crystals and molecules, whose runs had their own cutoff and k-meshes, with no correction. The electrons' responses are plain r²SCAN's. The spectrum is of independent electrons on a finer mesh, with the empty bands raised by HSE06's shift. Tauc's line is fitted where α is 100,000 to 400,000 per cm. The index is at 1550 nm, from that spectrum alone. The index leaves out the defects' absorption, below the Tauc gap or under 0.25 eV in r²SCAN. A nearly gapless cell's index can be a fifth from the others'.", "check_against_measurements": {"summary": "Against measurements on chalcogenide films and glasses, this method's mean error, and its root-mean-square error in a change, were: density 3% low and 4% (32 cases, and 1 with no value); Young's modulus 14% low and 20% (32 cases); index 7% high and 11% (18 cases); dielectric constant κ 4% high and 24% (8 cases, and 2 with no value); Tauc gap 22% low and 29% (27 cases). Over amorphous materials of all sorts, they were 1% high and 2% for 50 bond lengths, and 1% high and 13% for 53 coordination numbers. Between like materials the Tauc gap did no better than predicting no change. There were too few cases to judge dielectric constant κ. No formation energy or thermal conductivity was compared.", "properties": {"density": {"bar": "met", "least_change_taken_as_resolved": "10%"}, "Young's modulus": {"bar": "missed, with an error in a change of 20%, against a bar of 13% and 44% for predicting no change", "least_change_taken_as_resolved": "22%"}, "refractive index": {"bar": "missed, with an error in a change of 11%, against a bar of 3.5% and 22% for predicting no change", "least_change_taken_as_resolved": "13%"}, "mean bond length": {"bar": "missed, with an error in a change of 2.7% among films, against a bar of 2% and 22% for predicting no change", "least_change_taken_as_resolved": "4%"}, "mean coordination number": {"bar": "missed, with an error in a change of 13% (15% among films), against a bar of 10% and 69% for predicting no change", "least_change_taken_as_resolved": "17%"}}, "failed": {"Tauc gap, between like materials": "an error in a change of 29%, against a bar of 9% and 24% for predicting no change"}}, "atoms_in_the_cell": {"Ge": 33, "S": 19, "Sb": 24, "Se": 24}, "density_g_per_cm3": 4.763, "youngs_modulus_gpa": 29.913, "mean_coordination": 2.94, "mean_bond_length_angstrom": 2.521, "formation_energy_ev_per_atom": -0.114, "static_dielectric_constant": 21.826, "refractive_index": 3.987, "tauc_gap_ev": 0.548, "bulk_modulus_gpa": 22.338, "shear_modulus_gpa": 11.714, "electronic_dielectric_constant": 12.695, "hse06_gap_between_levels_at_gamma_ev": 1.177, "failures": [], "structure_from_the_learned_potential": {"cubic_cell_side_angstrom": 14.078, "positions_angstrom": {"Ge": [[13.025, 13.45, 12.593], [4.972, 12.396, 0.024], [9.881, 1.42, 4.447], [3.996, 11.074, 12.228], [6.779, 5.311, 10.188], [2.041, 2.788, 4.596], [8.68, 6.039, 8.204], [2.552, 9.182, 12.74], [6.372, 8.774, 0.479], [5.731, 2.184, 12.056], [7.444, 3.762, 5.385], [3.412, 9.357, 7.345], [7.667, 5.777, 2.363], [2.512, 6.404, 5.845], [10.85, 12.065, 10.392], [11.941, 6.232, 9.121], [13.284, 9.513, 3.929], [10.149, 0.178, 8.265], [3.547, 3.208, 11.788], [5.555, 11.47, 5.576], [1.155, 12.161, 3.189], [10.221, 8.571, 9.772], [3.196, 13.598, 6.761], [10.936, 4.419, 1.366], [3.582, 11.689, 8.274], [7.401, 12.132, 2.344], [0.841, 10.405, 14.056], [2.889, 6.647, 9.965], [5.776, 2.295, 4.219], [11.136, 0.788, 1.123], [2.808, 4.393, 2.734], [1.522, 4.695, 8.787], [4.82, 6.003, 7.058]], "S": [[1.798, 10.242, 1.974], [7.57, 11.649, 4.736], [1.019, 10.587, 5.034], [8.122, 2.887, 7.368], [10.491, 11.975, 8.194], [4.145, 13.004, 4.776], [6.564, 7.863, 2.659], [11.167, 13.06, 13.765], [1.606, 8.055, 7.109], [4.12, 3.218, 5.621], [13.412, 1.498, 11.991], [11.813, 5.963, 13.724], [13.036, 12.177, 10.756], [9.084, 10.55, 1.929], [7.412, 3.209, 10.957], [12.372, 8.447, 9.139], [5.775, 10.137, 11.277], [9.463, 0.23, 2.577], [5.124, 4.499, 8.703]], "Sb": [[13.902, 11.804, 6.871], [11.539, 12.117, 5.222], [8.151, 0.635, 6.445], [5.419, 4.059, 2.145], [9.897, 7.637, 0.124], [11.541, 2.372, 10.65], [13.432, 0.939, 2.554], [3.857, 7.4, 0.144], [2.693, 7.025, 3.248], [4.459, 5.756, 11.935], [2.222, 1.73, 13.563], [5.218, 0.099, 10.413], [13.402, 3.782, 2.533], [0.628, 4.63, 6.224], [4.146, 0.554, 1.337], [7.176, 12.117, 10.964], [13.901, 7.218, 0.261], [2.263, 2.256, 9.604], [6.529, 1.866, 0.519], [1.323, 4.23, 0.568], [2.739, 12.704, 10.594], [4.526, 1.634, 7.829], [13.85, 6.932, 3.178], [8.718, 9.016, 3.755]], "Se": [[6.995, 6.148, 5.894], [1.531, 8.499, 10.704], [9.935, 10.177, 11.522], [4.774, 7.869, 8.748], [12.241, 1.075, 4.879], [0.918, 0.012, 6.331], [9.746, 0.184, 10.754], [8.622, 8.55, 8.09], [0.893, 12.821, 13.798], [12.178, 1.443, 8.291], [9.557, 3.769, 4.146], [13.582, 4.851, 10.209], [10.358, 2.567, 13.873], [10.97, 5.429, 7.184], [4.638, 9.29, 5.285], [5.276, 10.729, 1.756], [10.373, 7.264, 2.652], [12.668, 11.654, 2.837], [8.076, 5.827, 13.98], [11.494, 9.44, 5.521], [10.113, 6.359, 10.725], [5.945, 11.73, 7.904], [12.724, 9.556, 14.009], [7.273, 12.869, 13.476]]}}, "structure_relaxed_by_dft": {"cubic_cell_side_angstrom": 13.972, "positions_angstrom": {"Ge": [[12.867, 13.234, 12.496], [4.936, 12.268, 0.138], [9.883, 1.483, 4.449], [3.955, 11.027, 12.199], [6.692, 5.406, 10.057], [2.03, 2.689, 4.504], [8.742, 5.779, 8.03], [2.531, 9.107, 12.699], [6.421, 8.738, 0.409], [5.712, 2.21, 11.943], [7.388, 3.701, 5.312], [3.303, 9.269, 7.219], [7.875, 5.594, 1.892], [2.488, 6.304, 5.74], [10.449, 11.891, 10.763], [12.02, 6.052, 8.941], [13.168, 9.599, 3.875], [10.095, 0.029, 8.285], [3.501, 3.169, 11.646], [5.554, 11.339, 5.619], [1.266, 12.189, 3.308], [10.098, 8.225, 9.682], [3.228, 13.459, 6.799], [10.6, 4.518, 1.315], [3.473, 11.528, 8.303], [7.335, 12.042, 2.468], [0.856, 10.372, 0.097], [2.857, 6.645, 9.782], [5.773, 2.247, 4.058], [10.968, 0.86, 1.058], [2.746, 4.327, 2.626], [1.594, 4.629, 8.608], [4.782, 5.925, 6.922]], "S": [[1.809, 10.195, 2.098], [7.587, 11.54, 4.827], [1.016, 10.593, 5.128], [8.057, 2.844, 7.316], [10.241, 11.757, 8.368], [4.158, 12.886, 4.8], [6.666, 7.656, 2.555], [11.002, 12.956, 13.735], [1.515, 7.945, 6.99], [4.12, 3.134, 5.517], [13.201, 1.396, 11.978], [11.567, 6.126, 13.541], [12.824, 11.806, 10.835], [9.076, 10.511, 2.069], [7.345, 3.392, 10.964], [12.274, 8.289, 9.104], [5.704, 10.068, 11.19], [9.378, 0.316, 2.597], [5.168, 4.436, 8.542]], "Sb": [[13.826, 11.821, 6.986], [11.432, 12.122, 5.37], [8.22, 0.576, 6.407], [5.413, 4.118, 2.028], [9.849, 7.946, 0.189], [11.387, 2.364, 10.512], [13.269, 1.066, 2.497], [3.925, 7.296, 0.099], [2.677, 6.98, 3.144], [4.403, 5.716, 11.729], [2.157, 1.678, 13.405], [5.305, 0.057, 10.334], [13.193, 3.943, 2.354], [0.597, 4.509, 6.111], [4.044, 0.56, 1.371], [7.278, 11.951, 10.993], [13.7, 7.246, 0.189], [2.309, 2.208, 9.415], [6.426, 1.836, 0.532], [1.311, 4.239, 0.399], [2.742, 12.74, 10.616], [4.663, 1.554, 7.766], [13.712, 6.932, 3.141], [8.599, 8.878, 3.813]], "Se": [[6.89, 6.07, 5.682], [1.515, 8.478, 10.62], [9.572, 9.546, 11.495], [4.751, 7.83, 8.597], [12.234, 1.245, 4.88], [0.985, 0.108, 6.352], [9.3, 0.777, 10.416], [8.598, 8.277, 7.908], [0.884, 12.754, 13.787], [12.182, 1.209, 8.286], [9.577, 3.831, 4.198], [13.685, 4.827, 10.143], [10.112, 2.634, 13.715], [11.123, 5.251, 6.95], [4.563, 9.213, 5.166], [5.238, 10.607, 1.877], [10.325, 7.209, 2.735], [12.624, 11.884, 2.954], [7.975, 6.24, 13.449], [11.417, 9.496, 5.534], [10.106, 5.896, 10.418], [5.866, 11.41, 7.959], [12.572, 9.59, 0.092], [7.271, 12.694, 13.482]]}}, "run_times": ["melt and quench on a learned NEP in LAMMPS, and an anneal on PET-MAD-S 1.6, 6 runs (100 atoms): 1,005 to 1,150 s each on 4 vCPUs (AMD EPYC).", "r²SCAN+rVV10 relaxation in VASP, 6 runs (100 atoms): 469 to 4,656 s each on 16 vCPUs (AMD EPYC).", "r²SCAN response to a field in VASP, 4 runs (100 atoms): 1,561 to 2,474 s each on 16 vCPUs (AMD EPYC, Intel Xeon).", "r²SCAN+rVV10 force constants in VASP, 4 runs (100 atoms): 539 to 1,041 s each on 16 vCPUs (AMD EPYC).", "r²SCAN+rVV10 elastic constants in VASP, 6 runs (100 atoms): 729 to 1,023 s each on 16 vCPUs (AMD EPYC, Intel Xeon).", "HSE06 levels in VASP, 4 runs (100 atoms): 172 to 240 s each on 16 vCPUs (AMD EPYC).", "r²SCAN optical spectrum in VASP, 4 runs (100 atoms): 357 to 687 s each on 16 vCPUs (AMD EPYC, Intel Xeon)."]}